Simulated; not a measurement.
{"step": "CHOH* → COH* + H*", "face": "η₂-CuAl(001)", "about": "Part of a network of reactions for the thermal atomic layer deposition of CuAl on itself. The slab was cut from the crystal at rev-vdW-DF2's lattice (a = 12.064, b = 4.085, c = 6.914 Å), and is 11.3 Å thick, with its lowest 70% of atoms held and Al and Cu outermost. That cell is monoclinic, with β = 124.9°. In rev-vdW-DF2 it had the lowest surface energy of 43 endings of 6 low-index faces that aren't polar, each in its smallest cell, at chemical potentials midway between those of the film's equilibria with its two neighbouring solids. In rev-vdW-DF2's tests of this slab with Cl, CO and an adatom, a finer k-mesh than the energies' moved an energy of adsorption by up to 0.02 eV (1.6%), a wider cell (where the site was the same) by 0.01 eV (1.1%), and more held layers by 0.05 eV (3.6%), where the percentages are of those energies' mean size. The film is taken to be this form of the crystal, though it may grow in another, or be amorphous.", "method": "Plane-wave PAW DFT in our DFT code. rev-vdW-DF2 made the structures and vibrations, from starts that learned potentials proposed, and r²SCAN+rVV10, optB88-vdW and RPBE are single points on those structures. optB88-vdW is close kin to rev-vdW-DF2, so their agreement shows little, and RPBE has no dispersion, so it binds large fragments too weakly. A star marks what is adsorbed. Each fragment is alone in its cell on a clean face, where a film that grows is crowded and rough. Energies are electronic, with no zero-point energy unless they say so. The slab is Al60Cu55, with its lowest 80 atoms held, in a cell of 1.23 nm² by 27.5 Å, with a dipole correction. Its k-mesh is 2×2 shifted for structures and 3×3 shifted for energies, which are extrapolated from a Gaussian smearing of 0.2 eV. Each energy had a search for lower electronic states. rev-vdW-DF2's also tested for a magnet, and the other methods have spin only where it found one. Wavenumbers are with the slab held still, so by the reduced mass the stretch of a bond to one of its atoms is too low, by up to about half where that atom is much the lighter. Reactants and products are each at their lowest found, and apart, from runs that aren't among those timed here. Atoms count as bonded within 1.22 times the sum of their covalent radii plus 0.1 Å, and hollows of different stacking aren't told apart.", "search": "The learned potential PET-MAD began 18 scans and 40 guesses with the bonds half made, and refined the lowest, which it also tried at 24 other places. Another learned potential climbed from 32 copies of the lowest tops. DFT tried 4 of the lowest paths, and a lower one may exist. Moves between sites and conformers are taken to be faster than the step. One calculator jumped between all these structures, which is the likely cause of any warning on its trajectory's energy.", "known_errors": ["Against 15 barriers of small molecules on Ru, Rh, Ir and NiAl, derived from measurements (three are those of functionals that match molecular beams, one of them RPBE), the mean absolute error was 0.41 eV (46% of the mean size) in rev-vdW-DF2, 0.50 (55%) in r²SCAN+rVV10, 0.35 (39%) in optB88-vdW and 0.16 (18%) in RPBE. On average rev-vdW-DF2 put the 7 from the gas 0.56 eV (77%) too low, the 5 splittings on the surface 0.29 eV (31%) too low and the 3 recombinations 0.28 eV (22%) too high. In rev-vdW-DF2, 29 differences between them of over 0.2 eV (0.87 on average) were 58% off, and 86% had the right sign. So rev-vdW-DF2 missed our pass mark (0.2 eV and 25%, with differences under 50% off and 85% right in sign). RPBE met it. Trends between faces are barely tested. No measured case had a halogen, a precursor or a large ligand, or was on Mo or a silicide.", "A random 162 steps were searched again on PET-MAD alone, about three times as hard and from another seed. In rev-vdW-DF2 its top was over 0.1 eV lower (about 14% of a typical barrier) in 24, and that much higher in 11. Only 10 of the lower ones were converged saddles that lead to the products, and those were at most 0.5 eV lower.", "As a test of the program alone, VASP made r²SCAN+rVV10 single points on the same structures for 1099 steps of smaller fragments without spin. Its barriers differed from our DFT code's by a mean 0.004 eV (0.6% of their mean size), and by at most 0.03."], "outcome": "The top is a saddle that was converged on DFT's forces, with a negative curvature along its mode. DFT relaxations from its two sides gave the structures before and after it. Those could stop at 0.05 eV/Å, so either may be a shelf and no true minimum.", "top_above_the_reactants_eV": {"rev-vdW-DF2": 1.57, "r²SCAN+rVV10": 1.7, "optB88-vdW": 1.58, "RPBE": 1.48, "range": "0.22 eV, 14% of their mean size (0.13 eV without RPBE)"}, "reaction_energy_eV": {"rev-vdW-DF2": 0.96, "r²SCAN+rVV10": 0.99, "optB88-vdW": 0.93, "RPBE": 1.08, "range": "0.15 eV, 15% of their mean size (0.06 eV without RPBE)", "signs": "agree"}, "rates": {"about": "By transition-state theory, at kT/h over the highest in free energy of the top and the two sides, with no tunnelling, diffusion or count of equivalent paths. Where two fragments meet, a constant is per site, and is to be multiplied by both coverages. The adsorbate's atoms vibrate harmonically on a rigid slab, with imaginary modes and those under 50 cm⁻¹ raised to that, which understates the entropy of what is loosely bound.", "°C": [200, 300, 400], "forward": {"rev-vdW-DF2_zero_point_change_to_the_top_eV": -0.16, "rev-vdW-DF2_prefactor_over_the_top_at_300_°C_per_s": "2.5e+13", "log10_rate_constant_per_s": {"rev-vdW-DF2": [-1.7, 1.0, 2.9], "r²SCAN+rVV10": [-3.0, -0.1, 2.0], "optB88-vdW": [-1.8, 0.9, 2.8], "RPBE": [-0.7, 1.8, 3.6], "range": [2.3, 1.9, 1.6], "range_without_RPBE": [1.3, 1.1, 0.9]}}, "backward": {"rev-vdW-DF2_zero_point_change_to_the_top_eV": -0.02, "rev-vdW-DF2_prefactor_over_the_top_at_300_°C_per_s": "1.5e+13", "log10_rate_constant_per_s": {"rev-vdW-DF2": [6.9, 8.0, 8.8], "r²SCAN+rVV10": [5.9, 7.2, 8.1], "optB88-vdW": [6.5, 7.7, 8.5], "RPBE": [9.2, 9.9, 10.4], "range": [3.3, 2.7, 2.3], "range_without_RPBE": [1.0, 0.8, 0.7]}}}, "in_rev-vdW-DF2": {"apart": {"CHOH*": "C to 2 Al; O to 1 Al", "COH*": "C to 2 Al and 1 Cu; O to 1 Al", "H*": "H to 1 Al"}, "along_the_path": {"before": {"eV_against_the_top_on_the_structures_mesh": -1.46, "parting_C1–H2_Å": 1.1, "bonded": "C to 2 Al; O to 1 Al"}, "top": {"eV_against_the_top_on_the_structures_mesh": 0.0, "parting_C1–H2_Å": 1.92, "bonded": "C to 2 Al; H to 1 Al"}, "after": {"eV_against_the_top_on_the_structures_mesh": -0.42, "parting_C1–H2_Å": 3.28, "bonded": "C to 2 Al; H to 1 Al"}}, "at_the_top": {"bonds_to_the_slab_Å": {"C1–Al(s)": [2.06, 2.12], "H2–Al(s)": [1.72]}, "own_bonds_Å": {"C1–O3": 1.34, "O3–H4": 0.98}, "bader_charge_e": -1.53, "bader_charges_e": {"C1": -0.45, "H2": -0.55, "O3": -1.08, "H4": 0.55}, "work_function_eV": {"clean": 4.09, "with_it": 3.96}, "largest_move_of_a_slab_atom_Å": 0.45, "wavenumbers_cm-1": "700i 99 166 282 396 470 559 579 1134 1254 1295 3510", "structure_Å": "C1 0.00 0.00 1.47; H2 -1.91 0.18 1.50; O3 0.38 0.15 2.75; H4 0.50 -0.71 3.19; Al(s) 0.07 1.56 0.14; Al(s) 0.25 -1.69 0.23; Al(s) -3.02 0.13 0.20"}}, "run_times": ["a search for a fragment's poses with the learned potential PET-MAD (119 atoms): 193 s on 16 vCPUs (Intel Xeon).", "a search for a step's saddles with the learned potential PET-MAD (119 atoms): 619 s on 16 vCPUs (AMD EPYC).", "rev-vdW-DF2 search for a saddle and its ends in our DFT code, with the learned potential PET-MAD choosing the steps, 2 runs (119 atoms): 1,059 to 1,139 s each on 16 vCPUs (AMD EPYC, Intel Xeon).", "rev-vdW-DF2 relaxation of a slab in our DFT code (115 atoms): 109 s on 16 vCPUs (Intel Xeon).", "rev-vdW-DF2 single point on a slab in our DFT code, with a search for lower electronic states, 3 runs (115 to 119 atoms): 61 to 696 s each on 16 vCPUs (AMD EPYC, Intel Xeon).", "r²SCAN+rVV10 single point on a slab in our DFT code, with a search for lower electronic states, 2 runs (115 to 119 atoms): 171 to 314 s each on 16 vCPUs (AMD EPYC).", "optB88-vdW single point on a slab in our DFT code, with a search for lower electronic states, 2 runs (115 to 119 atoms): 140 to 266 s each on 16 vCPUs (Intel Xeon).", "RPBE single point on a slab in our DFT code, with a search for lower electronic states, 2 runs (115 to 119 atoms): 43 to 53 s each on 16 vCPUs (AMD EPYC).", "searches for saddles and their ends with a learned potential, and not DFT (119 atoms): 24 s on one shared H100.", "rev-vdW-DF2 force constants of an adsorbate by finite differences in our DFT code (119 atoms): 1,485 s on 16 vCPUs (Intel Xeon)."]}